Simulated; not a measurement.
{"compound": "Zr(C17H33N2Si2)(Me)", "formula": "C18H36N2Si2Zr", "g_per_mol": 427.9, "ligands_with_charges_guessed_from_their_bond_lengths": {"C17H33N2Si2": "CC(C)(C)[N-][Si](C)(C)c1ccc[c-]1[Si](C)(C)[N-]C(C)(C)C, bound by 5 C and 2 N", "Me": "[CH3-], bound by 1 C"}, "crystal": "The start is a measured structure (at 200 K, Sudupe et al., 2010, doi:10.1021/om9009087; COD 4067385). As it's used here, it's in P2_1/c and is made of molecules, with 4 C18H36N2Si2Zr in a primitive cell.", "method": "Plane-wave PAW DFT in VASP 6.6.1, at 520 eV, without spin–orbit coupling. rev-vdW-DF2 relaxed the crystal, with its cell and in its starting symmetry unless a mode at Γ proved clearly unstable, and the free molecule. r²SCAN-D4, r²SCAN+rVV10 and, in all but the dearest crystals, PBE0-D4 are single points on those structures. The compound is taken to stay this crystal and to evaporate whole: melting, other crystal forms, the loss of a ligand and decomposition weren't calculated, so a value doesn't show that it can be sublimed. Each molecule is in a cube that keeps it over 9 Å from its images, with a dipole correction. The crystal's k-mesh is 2×2×1 for its energies, in a primitive cell of 10.9×12.9×16.3 Å, and repeats over at least 10.5 Å for its relaxation. PBE0's exact exchange is cut off at 7 Å in both phases. No larger or smaller molecule was tried in the vapour. Its vibrations weren't calculated, so it has no vapour pressure, and the crystal's stability is untested.", "known_errors": ["In a check against measurements, rev-vdW-DF2 met our marks for enthalpies and temperatures, but missed our mark for changes between like compounds. They're mostly halides, carbonyls, cyclopentadienyls and β-diketonates, with no amide or alkoxide. Some vibrations, single points and gases' shapes were redone after its first scores.", "On 69 measured crystals the enthalpy's mean error was 13% in rev-vdW-DF2, 13% in r²SCAN-D4, 19% in r²SCAN+rVV10 and 11% in PBE0-D4, with biases of +8%, +3%, +17% and +3%. Part of that is the measurements', as two of one compound differ by 13% on average, in the 39 that have several. In rev-vdW-DF2 the change between 92 like pairs was off by 14 kJ/mol (81% of its mean size), with the right sign in 40 of the 53 changes of 10 kJ/mol or more.", "On 29, the kelvins at which a measured pressure is reached were off by 8%, 12%, 8% and 12%, in that order of methods, and the pressures by a mean 1.0, 1.6, 1.0 and 1.7 powers of ten. For the 16 metal-organics, hypothetical packings included, log10 of the calculated pressure over the measured one averaged +1.2, +1.9, +0.1 and +2.4, and 9 M(acac)3's entropies of sublimation were 12 to 20% too high, which r²SCAN+rVV10's high enthalpies offset.", "Hypothetical packings were off by 24% in 25 enthalpies and 15% in 6 temperatures, in rev-vdW-DF2. The worst temperature, ZrBr4's, was off by -44%.", "A second DFT program, our DFT code, repeated 44 early crystals' static energies on the same structures. It differed by a mean 1.5% in r²SCAN+rVV10, but was always lower in rev-vdW-DF2: by 4 to 7% for compounds with carbon, and by up to 18% for halides.", "In small crystals, 680 eV (six tested) or finer grids (five) moved the static energies by 0.6% at most. Another 3 Å on the least vacuum and the mesh's least repeat (eleven) moved them by up to 0.3%, or 2% in SbI3. A larger cell for the vibrations moved six crystals' entropies by up to 1.6%, and their lowest optical modes by up to 7%, but in 39 whose first cell had forces of over 0.04 eV/Å it moved the entropy by up to 6%, and in 17 of those a low mode by 10 to 58%. ", "For a random 30 early molecules of over 35 atoms, a longer search of the gas's shapes, from another seed, gained at most 0.6 kJ/mol (0.3% of the static energy). "], "spin": {"net_unpaired_electrons": "0", "about": "No other spin of the crystal's own molecule was calculated."}, "sublimation": [{"change": "Zr(C17H33N2Si2)(Me), crystal → Zr(C17H33N2Si2)(Me), gas", "static_energy_kJ_per_mol": {"rev-vdW-DF2": 127.1, "r²SCAN-D4": 107.7, "r²SCAN+rVV10": 127.0, "PBE0-D4": 104.6, "range": "22.5 kJ/mol, 19% of their mean size"}, "enthalpy_at_298_K_kJ_per_mol_guessed_as_2RT_less": {"rev-vdW-DF2": 122.1, "r²SCAN-D4": 102.8, "r²SCAN+rVV10": 122.1, "PBE0-D4": 99.7, "range": "22.4 kJ/mol, 20% of their mean size"}}], "parts_of_the_first_static_energy_kJ_per_mol": {"parting_the_rigid_molecules_in_rev-vdW-DF2": 131.6, "their_relaxing_in_the_gas_in_rev-vdW-DF2": -4.5, "the_D4_term_of_r²SCAN-D4": 79.0, "the_D4_term_of_PBE0-D4": 123.0}, "in_rev-vdW-DF2": {"mean_bonds_Å": {"measured": {"Zr–N": 2.102, "Zr–C": 2.465}, "relaxed_crystal": {"Zr–N": 2.114, "Zr–C": 2.478}, "gas": {"Zr–N": 2.113, "Zr–C": 2.472}}, "crystal": {"density_g_per_cm3": 1.32, "short_contacts_between_molecules_Å": {"C···H": 2.59, "H···H": 2.17, "C···C": 3.59}, "space_group": "P2_1/c", "hall_symbol": "-P 2ybc", "cell_Å_and_degrees": [10.856, 12.909, 16.338, 90.0, 109.884, 90.0], "fractional_sites": "Zr 0.7762 0.1077 0.8780; Si 0.9391 0.2904 0.8574; Si 0.5842 0.1834 0.7065; N 0.8842 0.2398 0.9379; N 0.5806 0.1533 0.8101; C 0.8381 0.3936 0.0157; C 0.0409 0.2888 0.0828; C 0.8235 0.2113 0.0660; C 0.4743 0.1027 0.9153; C 0.4798 0.2896 0.8743; C 0.3386 0.1627 0.7676; C 0.8963 0.2837 0.0235; C 0.4705 0.1773 0.8413; C 0.1226 0.3026 0.8904; C 0.8661 0.4189 0.8106; C 0.4715 0.1044 0.6136; C 0.5543 0.3229 0.6729; C 0.7945 0.9619 0.9603; C 0.8900 0.9932 0.7887; C 0.9640 0.0845 0.8174; C 0.7641 0.0241 0.7338; C 0.8847 0.1739 0.7828; C 0.7567 0.1351 0.7290; H 0.8405 0.4218 0.0800; H 0.8947 0.4479 0.9902; H 0.7358 0.3951 0.9713; H 0.0871 0.2120 0.0881; H 0.0482 0.3156 0.1485; H 0.0967 0.3432 0.0568; H 0.8655 0.1325 0.0728; H 0.7184 0.2073 0.0263; H 0.8295 0.2387 0.1310; H 0.4614 0.0222 0.8917; H 0.5685 0.1071 0.9696; H 0.3964 0.1213 0.9422; H 0.5711 0.3017 0.9294; H 0.3967 0.3089 0.8959; H 0.4800 0.3439 0.8222; H 0.3317 0.0848 0.7392; H 0.3251 0.2203 0.7154; H 0.2567 0.1721 0.7926; H 0.1741 0.2355 0.9285; H 0.1575 0.3729 0.9299; H 0.1510 0.3099 0.8319; H 0.7731 0.4332 0.8217; H 0.8477 0.4232 0.7400; H 0.9336 0.4826 0.8415; H 0.4605 0.0240 0.6326; H 0.5111 0.1019 0.5596; H 0.3729 0.1391 0.5882; H 0.4509 0.3436 0.6604; H 0.5737 0.3354 0.6116; H 0.6154 0.3769 0.7218; H 0.8972 0.9373 0.9926; H 0.7421 0.8949 0.9219; H 0.7513 0.9762 0.0117; H 0.9243 0.9140 0.8046; H 0.0647 0.0867 0.8624; H 0.6832 0.9715 0.7024"}, "gas": {"Zr(C17H33N2Si2)(Me)": {"search": "The learned potential OrbMol-v2 relaxed 24 shaken starts, with any groups turned, and no other isomer tried. DFT relaxed the shape that it has in the crystal's start, and the potential's lowest. They ended within 0.3 kJ/mol.", "ligand_atoms_at_bonding_distance": "Zr has 6 C and 2 N", "dipole_D": 1.32, "structure_Å": "Zr 0.048 0.704 0.761; Si -0.781 -2.160 0.480; Si -1.225 0.956 -2.010; N 0.646 -1.300 1.024; N 0.342 1.190 -1.280; C 2.325 -3.106 0.677; C 1.696 -2.352 2.990; C 3.020 -0.852 1.499; C 2.613 2.072 -1.017; C 2.195 0.066 -2.477; C 1.428 2.347 -3.188; C 1.897 -1.899 1.530; C 1.622 1.408 -1.985; C -1.482 -3.430 1.684; C -0.590 -3.041 -1.173; C -2.017 2.535 -2.674; C -1.371 -0.303 -3.400; C 0.828 2.226 2.263; C -2.318 1.254 1.805; C -2.082 -0.138 1.836; C -2.326 1.642 0.447; C -1.909 -0.637 0.498; C -2.075 0.504 -0.389; H 3.283 -3.514 1.035; H 1.578 -3.914 0.731; H 2.444 -2.815 -0.378; H 1.404 -1.493 3.614; H 2.624 -2.782 3.400; H 0.905 -3.112 3.061; H 2.732 0.048 2.070; H 3.254 -0.563 0.463; H 3.942 -1.246 1.954; H 2.223 3.044 -0.676; H 2.791 1.444 -0.128; H 3.592 2.235 -1.496; H 2.305 -0.635 -1.635; H 3.179 0.201 -2.955; H 1.518 -0.397 -3.212; H 0.996 3.307 -2.863; H 0.757 1.900 -3.938; H 2.392 2.548 -3.682; H -1.623 -3.034 2.700; H -0.831 -4.317 1.755; H -2.464 -3.771 1.314; H 0.112 -2.516 -1.837; H -1.560 -3.130 -1.687; H -0.202 -4.060 -1.016; H -1.819 3.406 -2.032; H -3.110 2.408 -2.753; H -1.637 2.772 -3.680; H -0.874 0.067 -4.311; H -2.439 -0.438 -3.644; H -0.954 -1.288 -3.161; H 0.664 1.898 3.307; H 0.356 3.221 2.166; H 1.918 2.376 2.136; H -2.476 1.902 2.665; H -1.982 -0.733 2.744; H -2.453 2.664 0.091"}}}, "run_times": ["r²SCAN single point on a molecule, to choose its spin, in VASP (59 atoms): 69 s on 16 vCPUs (Intel Xeon).", "rev-vdW-DF2 relaxation of a crystal and its cell in VASP (236 atoms): 1,127 s on 32 vCPUs (Intel Xeon).", "single points on a crystal, up to r²SCAN+rVV10, in VASP (236 atoms): 966 s on 32 vCPUs (AMD EPYC).", "single points on a crystal, up to PBE0, in VASP (236 atoms): 3,383 s on 32 vCPUs (Intel Xeon).", "rev-vdW-DF2 single point on a molecule in its crystal's shape, in VASP (59 atoms): 123 s on 16 vCPUs (AMD EPYC).", "a search of a molecule's shapes, with the learned potential OrbMol-v2 (59 atoms): 192 s on 8 vCPUs (AMD EPYC).", "rev-vdW-DF2 relaxation of a molecule in VASP, 2 runs (59 atoms): 952 to 1,945 s each on 16 vCPUs (AMD EPYC).", "single points on a molecule, up to r²SCAN+rVV10, in VASP (59 atoms): 619 s on 16 vCPUs (AMD EPYC).", "single points on a molecule, up to PBE0, in VASP (59 atoms): 259 s on 16 vCPUs (AMD EPYC)."]}